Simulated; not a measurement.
{"series": "the N 1s line of N that is bonded to three Ga and one H at an interface, from that of the GaN there, by the stack", "what_changes": "the stack, and the atom's own place and strain", "about": "These values are gathered from the members' own records, and the series may have further members that aren't given here. A pair of members is compared in the methods that have both. The methods disagree on it if two put it in opposite orders, each by more than any stated margin, and it's otherwise too close to tell if one is within that margin. Signs are counted likewise. A percentage is null where the mean size is within the margin. Agreement between methods doesn't show that they're right.", "quantities": [{"quantity": "its shift, in eV", "methods_and_checks": ["XPS binding energies by ΔSCF in VASP 6.6.1, with plane waves to 420 eV and PAW potentials, in the screened hybrid HSE06, the meta-GGA r²SCAN and the GGA PBEsol, each self-consistent. A binding energy is the total energy with one core electron taken from one atom, less the ground state's, with the atoms held. The valence electrons relax about the hole. The hole is spherical and has no spin, and the other core electrons are frozen, so there are no multiplets, spin–orbit splittings, satellites or widths. The structures were relaxed beforehand in our DFT code's HSE06. The runs have the one k-point (¼, ¼, ¼). The electron leaves the cell, and the hole's periodic images are removed by this study's own solution of Komsa and Pasquarello's model, with the layers' calculated optical permittivities. That leaves a lone hole at its nearest interface, with the thick layer on each side going on for ever, and with any layer of under 8.5 Å between them as it is. No layer has free carriers. Each binding energy is calculated as a difference from the same line in a gas, and put on an absolute scale by the measured N 1s at 405.56 eV in NH₃ (as given in Huang, J. Chem. Theory Comput., 20, 7990, 2024). A shift uses no measured value. The valence edge of GaN is its bulk's, at the layer's middle in the clean stack, in each functional's own bands, and a crystal's includes spin–orbit coupling. Its distance from this cell's last filled level is our DFT code's, with r²SCAN's for PBEsol. A measurement from the Fermi level is higher by that level's height over the edge. Against measurements, this study's HSE06 values (r²SCAN's at metals) were off on average by 0.32 eV (28.4%) in 55 shifts of atoms at interfaces or defects (with the right sign in 50 of the 51 of 0.3 eV or more), 0.33 eV (12.1%) in 16 shifts between layers (with the right sign in 16 of the 16 of 0.3 eV or more) and 0.42 eV (42% of a typical shift of 1 eV) in 38 lines counted from another element's or from a metal's Fermi level. Our marks are 25% with nine right signs in ten for each of the first two groups, and 0.5 eV for the third. By those, the first misses. Without GeO₂'s values, whose miss led us to change Ge's PAW file, the first group was 0.29 eV (26.6%) off, and the first misses. 49 more measured values have no calculated one. A measured peak's assignment to a bonding is itself often inferred, and some were measured on another shell, as Ga's and Ge's 3d. As a test of the frozen core, HSE06's shifts between gas molecules were set against all-electron ΔSCF in PySCF: N 1s was, on average over 5 shifts, 0.07 eV (2%) off. Each value is one atom's, in one small model, and atoms of one bonding differ by a few tenths of an eV in a glass. The core is frozen but for the hole."], "members": [{"member": "N12 in a stack of Si₃N₄ on GaN(1-100), 1.0 Å into the GaN from interface 2", "HSE06": 0.54, "r²SCAN": 0.58, "PBEsol": 0.48}, {"member": "N13 in a stack of Si₃N₄ on the polar faces of GaN, 0.9 Å into the GaN from interface 2", "HSE06": 0.83, "r²SCAN": 0.84, "PBEsol": 0.74}, {"member": "N15 in a stack of HfO₂ on GaN(0001), 1.1 Å into the GaN from interface 2", "HSE06": 0.74, "r²SCAN": 0.76, "PBEsol": 0.65}, {"member": "N2 in a stack of Al₂SiO₅ on GaN(0001), 1.0 Å into the GaN from interface 2", "HSE06": 0.92, "r²SCAN": 0.95, "PBEsol": 0.84}, {"member": "N2 in a stack of SiO₂ on GaN(1-100), 0.7 Å into the GaN from interface 2", "HSE06": 1.04, "r²SCAN": 1.07, "PBEsol": 0.96}, {"member": "N4 in a stack of Al₂O₃ on GaN(0001), 1.1 Å into the GaN from interface 2", "note": "The disorder of so small a cell leaves a built-in field of about 0.9 V/nm in the film, in HSE06, which shifts its levels with depth. The Al₂O₃ has partly ordered, following the crystal, with its O in five planes, so it is no true glass, though its band edges are taken as the glass's.", "HSE06": 0.91, "r²SCAN": 0.94, "PBEsol": 0.82}, {"member": "N7 in a stack of SiO₂ on the polar faces of GaN, 0.9 Å into the GaN from interface 2", "HSE06": 0.56, "r²SCAN": 0.6, "PBEsol": 0.51}], "agreement": {"margin": 0.1, "all methods": {"on_each_member's_sign": {"agree": 7, "disagree": 0}, "on_each_pair's_order": {"agree": 16, "disagree": 0, "too_close_to_tell": 5}}, "r²SCAN against HSE06": {"on_each_member's_sign": {"agree": 7, "disagree": 0}, "on_each_pair's_order": {"agree": 16, "disagree": 0, "too_close_to_tell": 5}, "mean_difference": 0.0286, "mean_absolute_difference_as_percent_of_the_mean_size": 3.6, "mean_absolute_difference_in_changes_between_members_as_percent_of_their_mean_size": 5.4}, "PBEsol against HSE06": {"on_each_member's_sign": {"agree": 7, "disagree": 0}, "on_each_pair's_order": {"agree": 16, "disagree": 0, "too_close_to_tell": 5}, "mean_difference": -0.0771, "mean_absolute_difference_as_percent_of_the_mean_size": 9.7, "mean_absolute_difference_in_changes_between_members_as_percent_of_their_mean_size": 7.9}}}]}